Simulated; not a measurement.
{"fragment": "CH3CH2CH", "formula": "C3H6", "face": "Al₃Ti(110)", "about": "Part of a network of reactions for the thermal atomic layer deposition of Al3Ti on itself. The slab was cut from the crystal at rev-vdW-DF2's lattice (a = 3.833, c = 8.610 Å), and is 8.1 Å thick, with its lowest 57% of atoms held and Al outermost. In rev-vdW-DF2 it had the lowest surface energy of 23 endings of 9 low-index faces that aren't polar, each in its smallest cell, at chemical potentials midway between those of the film's equilibria with its two neighbouring solids. In rev-vdW-DF2's tests of this slab with Cl, CO and an adatom, a finer k-mesh than the energies' moved an energy of adsorption by up to 0.03 eV (1.9%), a wider cell (where the site was the same) by 0.007 eV (0.5%), and more held layers by 0.07 eV (4.5%), where the percentages are of those energies' mean size.", "method": "Plane-wave PAW DFT. rev-vdW-DF2 made the structures and vibrations, from starts that learned potentials proposed, and r²SCAN+rVV10, optB88-vdW and RPBE are single points on those structures. optB88-vdW is close kin to rev-vdW-DF2, so their agreement shows little, and RPBE has no dispersion, so it binds large fragments too weakly. A star marks what is adsorbed. Each fragment is alone in its cell on a clean face, where a film that grows is crowded and rough. Energies are electronic, with no zero-point energy unless they say so. The slab is Al66Ti18, with its lowest 48 atoms held, in a cell of 1.40 nm² by 25 Å, with a dipole correction. Its k-mesh is 2×2 shifted for structures and 3×3 shifted for energies, which are extrapolated from a Gaussian smearing of 0.2 eV. Each energy had a search for lower electronic states. rev-vdW-DF2's also tested for a magnet, and the other methods have spin only where it found one. Free molecules and solids were relaxed in rev-vdW-DF2 too, in cells and meshes of their own, and each method has one cutoff for them and the slab. Atoms count as bonded within 1.22 times the sum of their covalent radii plus 0.1 Å, and hollows of different stacking aren't told apart. Wavenumbers are with the slab held still, so by the reduced mass the stretch of a bond to one of its atoms is too low, by up to about half where that atom is much the lighter.", "search": "The learned potential PET-MAD relaxed 112 starts, which were made by docking it at random sites. It then tried 64 changes to the lowest. Another learned potential relaxed 144 more starts. DFT relaxed 5 of the proposed structures.", "known_errors": ["Against 9 binding energies of H, O and small molecules on Ru, Rh and Ir, derived from measurements, the mean absolute error was 0.33 eV (29% of the mean size) in rev-vdW-DF2, 0.49 (43%) in r²SCAN+rVV10, 0.33 (29%) in optB88-vdW and 0.29 (25%) in RPBE. In rev-vdW-DF2, all of them were too strong. RPBE's error is mostly that of NH₃ and two alkanes, which it binds too weakly or not at all. In rev-vdW-DF2, 7 differences between them of over 0.2 eV (0.61 on average) were 25% off, and 100% had the right sign. So rev-vdW-DF2 missed our pass mark (0.2 eV and 25%, with differences under 50% off and 85% right in sign). Trends between faces are barely tested. No measured case had a halogen, a precursor or a large ligand, or was on Mo or a compound.", "A random 75 early fragments were searched again, about three times as hard and from another seed. In rev-vdW-DF2 that found a state over 0.1 eV lower (3% of a mean formation energy) in 6 of them, by at most 0.8 eV. The larger ones among them had had about 50 to 65 starts on PET-MAD, where later ones have 112."], "first_starts_that_became_something_else_on_PET-MAD": {"CH3CHCH2*": 1}, "formation_energy_eV": {"reaction": "3 CH4(g) → CH3CH2CH* + 3 H2(g)", "rev-vdW-DF2": 2.1, "r²SCAN+rVV10": 2.38, "optB88-vdW": 2.03, "RPBE": 3.04, "range": "1.01 eV, 42% of their mean size (0.35 eV without RPBE)", "signs": "agree"}, "in_rev-vdW-DF2": {"bonded": "C to 2 Al and 1 Ti; H to 1 Ti", "bonds_to_the_slab_Å": {"C1–Al(s)": [1.99, 1.99], "C1–Ti(s)": [2.6], "H2–Ti(s)": [2.03]}, "own_bonds_Å": {"C1–H2": 1.14, "C1–C3": 1.54, "C3–H4": 1.11, "C3–H5": 1.11, "C3–C6": 1.53, "C6–H7": 1.1, "C6–H8": 1.1, "C6–H9": 1.1}, "bader_charge_e": -1.46, "bader_charges_e": {"C1": -1.4, "H2": -0.08, "C3": 0.08, "H4": -0.02, "H5": -0.01, "C6": 0.02, "H7": -0.02, "H8": -0.0, "H9": -0.02}, "work_function_eV": {"clean": 4.3, "with_it": 4.14}, "d_band_centre_of_the_bonded_atoms_when_clean_eV": 1.23, "largest_move_of_a_slab_atom_Å": 0.2, "wavenumbers_cm-1": "51 72 124 149 262 379 437 478 613 777 873 1023 1040 1049 1233 1260 1359 1382 1429 1439 1443 2452 2879 2899 2917 2970 3005", "poses_and_their_eV_above_it_on_the_structures_mesh": [["C to 2 Al and 1 Ti; H to 1 Ti", 0.0], ["C to 2 Al", 0.03]], "structure_Å": "C1 0.00 0.00 1.04; H2 -0.01 1.12 0.83; C3 0.01 -0.04 2.58; H4 0.89 0.51 2.96; H5 -0.88 0.51 2.97; C6 0.01 -1.45 3.15; H7 0.90 -2.02 2.82; H8 0.01 -1.44 4.25; H9 -0.88 -2.02 2.83; Ti(s) 0.00 1.34 -1.18; Al(s) -1.48 -0.93 0.08; Al(s) 1.48 -0.92 0.07"}, "run_times": ["a search for a fragment's poses with the learned potential PET-MAD (93 atoms): 446 s on 16 vCPUs (AMD EPYC).", "relaxations with a learned potential, and not DFT (93 atoms): 24 s on one shared H100.", "rev-vdW-DF2 relaxation of a slab, 6 runs (84 to 93 atoms): 22 to 197 s each on 16 vCPUs (AMD EPYC, Intel Xeon).", "rev-vdW-DF2 single point on a slab, with a search for lower electronic states, 3 runs (84 to 93 atoms): 16 to 228 s each on 16 vCPUs (AMD EPYC).", "r²SCAN+rVV10 single point on a slab, with a search for lower electronic states, 2 runs (84 to 93 atoms): 87 to 1,077 s each on 16 vCPUs (AMD EPYC, Intel Xeon).", "optB88-vdW single point on a slab, with a search for lower electronic states, 2 runs (84 to 93 atoms): 23 to 164 s each on 16 vCPUs (AMD EPYC, Intel Xeon).", "RPBE single point on a slab, with a search for lower electronic states, 2 runs (84 to 93 atoms): 21 to 26 s each on 16 vCPUs (AMD EPYC).", "rev-vdW-DF2 force constants of an adsorbate by finite differences in the DFT code, 2 runs (93 atoms): 239 to 1,215 s each on 16 vCPUs (AMD EPYC, Intel Xeon)."]}